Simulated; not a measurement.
{"material": "amorphous Ge₄₁As₂₀Sn₈Te₃₁", "nominal_atomic_percent": {"As": 20.0, "Ge": 41.0, "Sn": 8.0, "Te": 31.0}, "how_its_cells_were_made": "A learned potential (a NEP) cooled 6 melts of about 100 atoms (starting temperature 1200 K) at 0.7 K/ps, under 0.3 GPa, and another, PET-MAD, annealed them. VASP, in r²SCAN+rVV10 without spin, then relaxed each glass's atoms and volume at 0 K. The melts were cooled under a load, which was chosen to bring six trial glasses near their measured densities. So fast a quench leaves more disorder than a real glass has, and the composition may really crystallise or unmix.", "cell": "Number 1 of 6. One cell's values scatter about the glass's.", "atoms_in_the_cell": {"As": 20, "Ge": 41, "Sn": 8, "Te": 31}, "structure": {"method": "A learned potential's quench, last relaxed in r²SCAN+rVV10 by our DFT code.", "cubic_cell_side_angstrom": 14.173, "positions_angstrom": {"As": [[13.99, 8.81, 5.01], [0.97, 11.47, 1.9], [13.03, 5.83, 8.85], [7.15, 11.39, 1.21], [8.28, 6.85, 11.85], [10.26, 3.96, 2.16], [13.01, 10.45, 6.66], [13.62, 9.7, 2.65], [0.09, 8.28, 11.08], [1.3, 2.44, 13.62], [0.22, 13.88, 1.99], [6.52, 3.78, 7.65], [11.59, 2.31, 0.75], [4.47, 6.35, 5.48], [10.66, 13.43, 6.2], [5.94, 6.26, 11.38], [12.47, 12.22, 5.06], [12.0, 0.37, 2.28], [0.85, 2.35, 3.06], [8.41, 13.27, 2.48]], "Ge": [[9.1, 6.54, 9.56], [0.13, 0.23, 13.73], [8.62, 12.7, 4.91], [8.17, 4.11, 0.78], [11.58, 10.96, 3.14], [4.62, 12.51, 3.78], [3.49, 8.06, 8.62], [13.82, 3.36, 1.1], [13.21, 2.84, 4.71], [2.35, 11.62, 3.94], [4.18, 8.75, 6.22], [0.78, 5.86, 10.73], [5.21, 14.15, 9.57], [12.19, 0.25, 12.37], [11.36, 1.1, 4.58], [6.75, 13.83, 6.26], [1.26, 13.76, 10.39], [13.58, 5.65, 2.12], [5.81, 1.58, 2.41], [8.54, 4.22, 8.93], [4.53, 11.79, 9.23], [4.9, 7.26, 13.5], [10.61, 12.66, 1.61], [7.41, 7.72, 8.23], [1.2, 11.3, 7.06], [8.16, 10.26, 4.79], [2.63, 4.08, 3.1], [2.03, 11.61, 9.31], [8.78, 9.33, 7.01], [5.62, 8.13, 9.79], [5.83, 10.35, 10.83], [2.12, 9.33, 10.31], [9.11, 4.73, 12.73], [12.24, 3.54, 8.57], [6.6, 6.01, 6.67], [6.15, 10.62, 3.28], [5.76, 6.51, 3.34], [2.07, 9.71, 5.42], [11.32, 7.57, 9.12], [10.68, 12.69, 13.29], [6.0, 5.49, 1.05]], "Sn": [[4.84, 3.74, 9.88], [12.26, 10.27, 9.72], [5.4, 12.55, 13.3], [11.75, 2.58, 11.1], [8.58, 10.09, 11.59], [0.9, 8.36, 13.72], [0.39, 5.93, 6.45], [4.37, 0.69, 5.32]], "Te": [[11.65, 10.36, 12.66], [8.38, 12.98, 12.09], [12.71, 13.43, 9.95], [4.31, 3.42, 1.07], [12.29, 5.3, 4.48], [7.64, 0.33, 8.63], [4.62, 8.73, 2.42], [7.48, 1.69, 0.26], [3.77, 9.75, 12.43], [10.16, 3.36, 7.06], [4.8, 0.97, 11.9], [8.08, 6.33, 4.48], [0.63, 2.91, 11.13], [3.56, 1.44, 8.2], [5.66, 11.42, 6.91], [10.8, 7.76, 6.53], [2.47, 5.92, 13.16], [4.08, 13.86, 1.51], [11.75, 4.99, 12.64], [9.89, 9.04, 3.25], [8.56, 2.69, 11.11], [12.36, 7.39, 0.69], [9.65, 11.28, 8.5], [9.16, 2.22, 3.75], [3.81, 3.64, 5.37], [7.83, 9.11, 0.1], [0.21, 2.85, 7.08], [2.66, 5.55, 8.78], [1.51, 12.5, 12.72], [1.53, 13.54, 5.62], [1.76, 6.55, 2.91]]}}, "density": {"method": "The volume that VASP's r²SCAN+rVV10 gave after the learned potential's quench.", "known_error": "It was about 4% under the measured density in 32 chalcogenide glasses and films.", "g_per_cm3": 5.47}, "thermal_conductivity": {"method": "Calculated by the harmonic theory of Allen and Feldman, in r²SCAN+rVV10 without spin, by our plane-wave PAW DFT code. That relaxed the cell's atoms again at its volume, to 0.003 eV/Å, and found its force constants by perturbation theory, at 300 eV and Γ. They were interpolated to 4×4×4 wavevectors. The long-ranged forces of the Born charges are left out in this cell, where the filled and empty levels at that k-point, which may be a defect's, lie within 0.5 eV, and the levels there are smeared by 0.05 eV. A mode's diffusivity sums its couplings to the others by the heat flux, and we gave that sum's delta function a Gaussian's standard deviation of 0.38 meV, which is four spacings of the lower half of the modes. The modes have Bose–Einstein statistics, and the structure is frozen at every temperature. Anharmonicity, the long free paths of sound waves, any electrons' heat and a film's interfaces are left out.", "known_error": "It usually reads low, and it failed its check on changes. For about 35 chalcogenide glasses and films at room temperature, it gave a median of about 0.75 of the measured value, and 0.6 to 1.15 for eight in ten. Most bulk selenides read about 0.7, as did Ge₂Sb₂Te₅, the best-measured film, while one laboratory's films and two Te-rich glasses mostly read high. It followed the changes among bulk Ge–Ga–Se glasses, but among like tellurides it did worse than assuming none. Other temperatures are unchecked, and many such glasses soften or crystallise below 600 K.", "at_300_k_w_per_m_k": 0.177, "along_x_y_and_z_at_300_k_w_per_m_k": [0.174, 0.168, 0.189], "by_temperature_w_per_m_k": {"100 K": 0.161, "150 K": 0.17, "200 K": 0.174, "250 K": 0.176, "300 K": 0.177, "400 K": 0.178, "500 K": 0.179, "600 K": 0.179}}, "run_times": ["r²SCAN+rVV10 relaxation, perturbation theory and Allen–Feldman sums in our DFT code (100 atoms): 790 s on 16 vCPUs (AMD EPYC)."]}